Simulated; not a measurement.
{"material": "amorphous Sb₄₆Ge₂₀Se₃₄", "family": "selector and phase-change alloys", "design": {"base": "Sb", "second": "Ge", "second_percent": 20, "third": "Se", "third_percent": 34, "fourth": null, "fourth_percent": 0}, "nominal_atomic_percent": {"Ge": 20.0, "Sb": 46.0, "Se": 34.0}, "method": "One cell of this glass, which learned potentials quenched from the melt and DFT then relaxed. One cell's values scatter about the glass's. The melts were cooled under a load, which was chosen to bring six trial glasses near their measured densities. So fast a quench leaves more disorder than a real glass has, and the composition may really crystallise or unmix. VASP then calculated the cells in r²SCAN+rVV10 at one k-point, without spin. A cell counts as relaxed if no force is over 0.15 eV/Å. A learned potential proposes how the ions follow a strain or a field, and directions in which it slides are pinned. That can leave one cell's modulus a fifth too high. The moduli are Voigt's averages, an upper bound. Neighbours are counted within 0.4 Å of the sum of their covalent radii but not across four-membered rings, and their means are over the atoms. The mean bond length averages each kind of bond's median. The formation energy is from the elements' crystals and molecules, whose runs had their own cutoff and k-meshes, with no correction. The electrons' responses are plain r²SCAN's. The spectrum is of independent electrons on a finer mesh, with the empty bands raised by HSE06's shift. Tauc's line is fitted where α is 100,000 to 400,000 per cm. The index is at 1550 nm, from that spectrum alone. The index leaves out the defects' absorption, below the Tauc gap or under 0.25 eV in r²SCAN. A nearly gapless cell's index can be a fifth from the others'.", "check_against_measurements": {"summary": "Against measurements on chalcogenide films and glasses, this method's mean error, and its root-mean-square error in a change, were: density 3% low and 4% (32 cases, and 1 with no value); Young's modulus 14% low and 20% (32 cases); index 7% high and 11% (18 cases); dielectric constant κ 4% high and 24% (8 cases, and 2 with no value); Tauc gap 22% low and 29% (27 cases). Over amorphous materials of all sorts, they were 1% high and 2% for 50 bond lengths, and 1% high and 13% for 53 coordination numbers. Between like materials the Tauc gap did no better than predicting no change. There were too few cases to judge dielectric constant κ. No formation energy or thermal conductivity was compared.", "properties": {"density": {"bar": "met", "least_change_taken_as_resolved": "10%"}, "Young's modulus": {"bar": "missed, with an error in a change of 20%, against a bar of 13% and 44% for predicting no change", "least_change_taken_as_resolved": "22%"}, "refractive index": {"bar": "missed, with an error in a change of 11%, against a bar of 3.5% and 22% for predicting no change", "least_change_taken_as_resolved": "13%"}, "mean bond length": {"bar": "missed, with an error in a change of 2.7% among films, against a bar of 2% and 22% for predicting no change", "least_change_taken_as_resolved": "4%"}, "mean coordination number": {"bar": "missed, with an error in a change of 13% (15% among films), against a bar of 10% and 69% for predicting no change", "least_change_taken_as_resolved": "17%"}}, "failed": {"Tauc gap, between like materials": "an error in a change of 29%, against a bar of 9% and 24% for predicting no change"}}, "atoms_in_the_cell": {"Ge": 20, "Sb": 46, "Se": 34}, "density_g_per_cm3": 5.486, "youngs_modulus_gpa": 32.172, "mean_coordination": 2.94, "mean_bond_length_angstrom": 2.672, "formation_energy_ev_per_atom": -0.036, "bulk_modulus_gpa": 23.142, "shear_modulus_gpa": 12.683, "failures": [], "structure_from_the_learned_potential": {"cubic_cell_side_angstrom": 14.247, "positions_angstrom": {"Ge": [[12.509, 0.062, 7.485], [5.624, 7.445, 2.168], [8.508, 8.385, 9.448], [7.139, 11.053, 3.376], [5.215, 9.849, 2.394], [3.987, 5.976, 9.918], [6.384, 5.517, 10.354], [12.148, 4.706, 3.138], [10.459, 12.771, 13.212], [12.813, 7.948, 5.412], [3.117, 10.002, 3.69], [5.076, 12.704, 10.566], [0.616, 12.206, 4.365], [6.031, 5.429, 6.624], [6.898, 0.178, 10.71], [0.361, 4.509, 3.054], [6.511, 12.811, 0.137], [4.374, 0.776, 7.856], [0.685, 2.29, 2.119], [0.031, 7.948, 3.207]], "Sb": [[13.887, 0.519, 12.502], [10.783, 2.414, 3.25], [3.375, 8.579, 9.832], [12.379, 8.136, 9.091], [3.935, 4.917, 0.03], [11.439, 11.548, 2.295], [8.595, 14.179, 8.517], [4.52, 11.03, 0.123], [9.252, 9.629, 2.601], [12.169, 10.825, 13.751], [12.706, 1.406, 0.939], [8.157, 0.486, 5.688], [8.542, 3.099, 1.578], [5.518, 10.105, 11.202], [6.681, 4.087, 4.3], [0.663, 13.447, 8.163], [9.152, 3.19, 5.6], [5.32, 9.731, 6.863], [1.174, 9.786, 7.416], [2.912, 2.934, 5.093], [8.272, 9.303, 14.166], [10.412, 12.889, 5.067], [10.744, 12.332, 7.903], [2.882, 4.141, 11.617], [11.602, 13.837, 11.064], [1.395, 1.099, 10.259], [0.537, 12.283, 13.718], [11.762, 5.765, 0.762], [13.823, 11.088, 9.469], [9.409, 6.771, 7.444], [5.572, 0.759, 13.278], [7.955, 6.58, 3.233], [10.719, 8.494, 12.828], [8.904, 5.773, 0.57], [14.193, 3.459, 9.432], [1.722, 6.326, 1.601], [4.628, 2.08, 1.533], [9.258, 4.074, 12.116], [7.144, 13.574, 2.592], [10.15, 1.883, 9.996], [11.899, 2.612, 7.861], [0.421, 5.141, 12.877], [3.773, 6.14, 3.604], [4.342, 13.948, 3.276], [8.118, 11.753, 12.586], [2.01, 8.727, 12.331]], "Se": [[6.666, 3.846, 12.012], [1.509, 11.098, 11.248], [2.938, 8.101, 5.138], [5.519, 1.884, 9.587], [11.446, 5.92, 5.064], [12.844, 3.74, 11.658], [13.756, 13.436, 1.729], [6.748, 7.705, 6.005], [0.854, 4.559, 5.358], [12.61, 0.022, 5.067], [0.954, 10.126, 2.529], [4.027, 12.708, 8.408], [10.989, 8.956, 6.902], [3.036, 11.737, 5.292], [3.587, 13.651, 12.236], [10.234, 9.705, 10.501], [2.268, 2.112, 0.338], [9.384, 1.96, 13.609], [1.462, 1.019, 3.975], [7.561, 4.686, 8.407], [7.664, 7.261, 11.359], [7.035, 10.294, 8.998], [3.829, 5.38, 7.584], [2.988, 12.651, 1.418], [0.083, 7.313, 7.355], [10.145, 13.579, 1.225], [5.36, 1.268, 5.774], [2.281, 1.904, 7.446], [13.528, 10.856, 5.963], [12.377, 8.151, 1.609], [11.084, 5.88, 9.279], [7.104, 11.327, 5.772], [14.095, 7.412, 11.641], [5.206, 7.194, 14.058]]}}, "structure_relaxed_by_dft": {"cubic_cell_side_angstrom": 14.338, "positions_angstrom": {"Ge": [[12.639, 0.052, 7.592], [5.726, 7.531, 2.3], [8.464, 8.324, 9.512], [7.273, 11.142, 3.374], [5.248, 9.964, 2.487], [3.995, 6.076, 10.152], [6.362, 5.465, 10.512], [12.336, 4.722, 3.209], [10.5, 12.71, 13.003], [12.711, 8.123, 5.319], [3.081, 10.121, 3.766], [5.152, 12.844, 10.578], [0.464, 12.198, 4.376], [5.694, 5.197, 6.681], [6.963, 0.267, 10.697], [0.474, 4.529, 3.143], [6.582, 12.871, 0.125], [4.437, 0.823, 7.935], [0.816, 2.308, 2.151], [14.327, 7.965, 3.195]], "Sb": [[13.815, 0.461, 12.574], [11.0, 2.393, 3.31], [3.404, 8.657, 9.874], [12.255, 8.164, 8.973], [4.022, 4.956, 0.093], [11.616, 11.612, 2.027], [8.595, 14.277, 8.367], [4.513, 11.164, 0.2], [9.386, 9.711, 2.538], [12.358, 10.861, 13.545], [12.884, 1.567, 0.859], [8.393, 0.334, 5.467], [8.698, 3.034, 1.607], [5.542, 10.217, 11.176], [6.996, 3.939, 4.029], [0.666, 13.476, 8.446], [9.301, 3.088, 5.586], [5.458, 9.801, 6.818], [1.038, 9.884, 7.574], [2.974, 2.89, 5.16], [8.301, 9.294, 14.245], [10.684, 12.83, 5.065], [10.824, 12.463, 8.054], [2.781, 4.384, 11.843], [11.459, 14.067, 10.927], [1.342, 1.137, 10.467], [0.648, 12.574, 13.941], [11.905, 5.679, 0.793], [13.799, 11.149, 9.766], [9.204, 6.693, 7.455], [5.645, 0.755, 13.34], [8.058, 6.514, 3.336], [10.72, 8.485, 12.894], [9.041, 5.745, 0.643], [14.23, 3.488, 9.548], [1.891, 6.335, 1.692], [4.792, 1.991, 1.534], [9.376, 4.251, 12.305], [7.355, 13.686, 2.53], [9.947, 2.016, 9.808], [12.002, 2.621, 7.891], [0.324, 5.527, 12.953], [3.867, 6.227, 3.77], [4.618, 14.069, 3.405], [8.086, 11.689, 12.644], [2.01, 8.91, 12.367]], "Se": [[6.761, 3.898, 12.25], [1.528, 11.317, 11.409], [2.913, 8.185, 5.203], [5.327, 1.896, 9.836], [11.512, 5.943, 5.051], [12.964, 3.927, 11.82], [13.816, 13.67, 1.792], [6.636, 7.611, 6.137], [0.932, 4.548, 5.467], [12.808, 0.011, 5.148], [0.968, 10.118, 2.491], [4.14, 12.816, 8.408], [10.768, 8.963, 6.894], [2.817, 11.829, 5.399], [3.66, 13.657, 12.349], [10.156, 9.697, 10.61], [2.397, 2.049, 0.377], [9.72, 2.074, 13.532], [1.546, 1.002, 4.007], [7.406, 4.659, 8.513], [7.561, 7.311, 11.449], [7.065, 10.313, 9.015], [3.571, 5.414, 7.915], [3.083, 12.734, 1.656], [14.265, 7.44, 7.268], [10.316, 13.628, 0.903], [5.634, 1.502, 6.052], [2.263, 1.751, 7.448], [13.503, 10.93, 6.088], [12.631, 8.119, 1.374], [11.028, 5.896, 9.261], [7.33, 11.357, 5.777], [14.179, 7.691, 11.52], [5.293, 7.239, 14.262]]}}, "run_times": ["melt and quench on a learned NEP in LAMMPS, and an anneal on PET-MAD-S 1.6, 6 runs (100 atoms): 1,140 to 1,187 s each on 4 vCPUs (AMD EPYC).", "r²SCAN+rVV10 relaxation in VASP, 6 runs (100 atoms): 385 to 943 s each on 16 vCPUs (AMD EPYC, Intel Xeon).", "r²SCAN response to a field in VASP (100 atoms): 2,018 s on 16 vCPUs (Intel Xeon).", "r²SCAN+rVV10 force constants in VASP (100 atoms): 485 s on 16 vCPUs (AMD EPYC).", "r²SCAN+rVV10 elastic constants in VASP, 6 runs (100 atoms): 696 to 1,410 s each on 16 vCPUs (AMD EPYC, Intel Xeon).", "HSE06 levels in VASP, 4 runs (100 atoms): 170 to 268 s each on 16 vCPUs (AMD EPYC, Intel Xeon).", "r²SCAN optical spectrum in VASP, 4 runs (100 atoms): 399 to 824 s each on 16 vCPUs (AMD EPYC, Intel Xeon).", "r²SCAN response to a field in VASP, with no result, 3 runs: 98 to 4,379 s each on 16 vCPUs (AMD EPYC, Intel Xeon)."]}